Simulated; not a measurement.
{"formula": "Ag3VTe4", "space_group": "P-43m", "property": "band gap under pressure", "method": {"name": "r²SCAN+rVV10, from cells of slightly less and more volume with the shape and atoms relaxed, at 0 K", "program": "dft", "known_error": "In our tests of r²SCAN on nine mostly stiff crystals without moments, the gap's dE/d ln V was on average 1.0 eV from the measured one and its dE/dP 7 meV per GPa, though a soft crystal's error per GPa can be many times that."}, "notes": ["The slopes leave out spin–orbit coupling, which can change them.", "The remaining notes are on the crystal's structure and ground state.", "r²SCAN+rVV10 puts Cu's and Ag's filled d levels too high, so such a compound's gap is typically 0.6 to 1.1 eV too narrow, and can close."], "values": {"gap_slope_with_pressure_meV_per_GPa": null, "gap_slope_with_log_volume_eV": null, "least_direct_gap_slope_with_log_volume_eV": -1.48, "hydrostatic_bulk_modulus_GPa": 21.9}, "structure": {"cell": {"a": 6.316}, "sites": [["Ag", "3c", 0, 0.5, 0.5], ["V", "1b", 0.5, 0.5, 0.5], ["Te", "4e", 0.2602, 0.2602, 0.2602]], "relaxed_in": "r²SCAN+rVV10", "starting_structure": "a calculated one, made by putting other elements into a structure from the Materials Project or the Crystallography Open Database and relaxing it with the learned potential PET-OMat"}, "ground_state": {"method": "r²SCAN+rVV10", "program": "dft", "energy_above_hull_meV_per_atom": 105, "band_gap_eV": 0.66, "band_gap_with_spin_orbit_eV": 0.57, "magnetic_order": "none"}, "notes_on_the_results": {"notes": ["With 2% less and more volume (steps of 0.02 in ln V), and the shape and atoms relaxed, the pressure changes by +0.46 and −0.42 GPa, which is a bulk modulus of 21.9 GPa.", "The r²SCAN+rVV10 gap changes by +6 meV when squeezed and by −17 meV when stretched. Those make no single slope, as the bottom of the conduction bands moves to another k-point when squeezed. The squeezed side alone gives a dE/d ln V of −0.29 eV and the stretched side −0.83, and neither counts as a result.", "The least direct gap changes by +27 meV when squeezed and by −32 meV when stretched, so its dE/d ln V is −1.48 eV and its dE/dP is 67.6 meV per GPa."]}, "run_times": {"this_property": ["r²SCAN+rVV10 relaxation in a fixed cell, 3 runs (8 atoms, 256 k-points): from 8 s (1 step) to 20 s (3 steps) on 16 vCPUs (AMD EPYC), summing to 40 s.", "r²SCAN+rVV10 single point with band energies, 3 runs (8 atoms, 5×5×5 k-mesh, bands at 27 k-points): 16 to 18 s each on 4 vCPUs (AMD EPYC), summing to 50 s.", "Together these used 14 vCPU-minutes."]}}